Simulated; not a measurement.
{"formula": "Th5AsS4", "space_group": "Immm", "property": "Bader charges", "method": {"name": "r²SCAN, with Bader's analysis of the density", "program": "our DFT code", "known_error": "In our tests on over 100 crystals, our DFT code's and VASP's mean charges of an element differed by 0.01 e in the median, and by about 0.3 e at most, in perchlorates, where our DFT code's match a calculation with all the electrons."}, "notes": ["A Bader charge is not an oxidation state: in a salt it's usually smaller, and in an alloy it also counts how the atoms share the space.", "Our own script averages the atoms' charges, and gives any maximum of the density on a bond between two like atoms of a non-metal or metalloid to those atoms.", "Electrons between the atoms, as in an electride, count as an atom's unless the density has a maximum there.", "The values leave out spin–orbit coupling."], "structure": {"cell": {"a": 4.102, "b": 5.787, "c": 20.378}, "sites": [["Th", "2a", 0, 0, 0], ["Th", "4i", 0, 0, 0.1995], ["Th", "4i", 0, 0, 0.3961], ["As", "2d", 0.5, 0, 0.5], ["S", "4j", 0.5, 0, 0.0998], ["S", "4j", 0.5, 0, 0.2973]], "relaxed_in": "r²SCAN", "starting_structure": "a calculated one from the Alexandria database"}, "values": {"mean_charges_e": {"Th": 1.76, "As": -1.9, "S": -1.72}, "mean_basin_volumes_Å3": {"Th": 23.2, "As": 28.4, "S": 24.4}}, "ground_state": {"method": "r²SCAN", "program": "our DFT code", "energy_above_hull_meV_per_atom": 9, "magnetic_order": "none"}, "run_times": {"this_property": ["Our DFT code, r²SCAN single point with Bader charges (10 atoms, 392 k-points): 52 s on 4 vCPUs (Intel Xeon)."]}}